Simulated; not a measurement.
{"formula": "Ca2RuSn2", "space_group": "C2/m", "property": "orbital make-up of the electronic states", "method": {"name": "r²SCAN, with Löwdin's projections of the states", "program": "our DFT code", "known_error": "In our tests on 61 crystals, our DFT code and VASP agreed within 0.05 eV on a centre and 1 point on a share nine times in ten, but another choice of orbitals often changes a share by 10 to 60% of itself, and typically moves a centre by 0.1 eV, or by 0.3 for an early metal's d and 0.7 for a metal's p."}, "notes": ["Our DFT code projects the states on free atoms' orbitals, made orthogonal by Löwdin's method, and our own script averages over energy, so counts and shares are approximate.", "A shell's centre is the mean energy of the middle 80% of its filled states, over all its element's atoms, and its marks are the means around their 10% and 90% points. Its count includes its share of the bonds, so a formally empty shell has one too.", "Energies are from the Fermi level, and states are counted down to −12 eV, or −17 for Sn 5s and Sn 5p. A shell may have gaps between its marks, so its centre is a mean and needn't be a level. Weight in a distant band can pull a mark far out, and the centre too.", "Densities of states are of both spins, and are converged to about 5%, except beside narrow peaks and in dips. Those at the Fermi level are averaged over about 0.1 eV, so beside a steep edge they take in its tail.", "The rest of the states lies in shells that aren't named, such as most elements' outer s, or in no orbital, as between the atoms. Most metals' empty p shells aren't projected on, so their neighbours' counts and shares take in part of that weight.", "The empty d shell of Ca is projected on for the shares, and not for the counts.", "The d shell of Ca is wide enough to take in part of the neighbours' states, so its weight at the Fermi level can be too high.", "These states are calculated without spin–orbit coupling, which would split Sn 5p."], "values": {"filled_shells": {"Ru 4d": {"electrons_per_atom": 7.7, "centre_eV": -1.7, "lower_mark_eV": -3.4, "upper_mark_eV": -0.5}, "Sn 5s": {"electrons_per_atom": 1.6, "centre_eV": -7.41, "lower_mark_eV": -8.6, "upper_mark_eV": -4.1}, "Sn 5p": {"electrons_per_atom": 3.3, "centre_eV": -2.26, "lower_mark_eV": -4.2, "upper_mark_eV": -0.6}}, "states_at_the_fermi_level_per_eV_per_atom": 0.66, "mean_states_per_eV_per_atom_in_ranges_from_the_fermi_level": {"−1.5 to 0 eV": 0.84, "−0.3 to 0 eV": 0.66, "0 to 0.3 eV": 0.56, "0 to 1.5 eV": 0.5}, "shares_at_the_fermi_level_percent": {"Ru 4d": 38, "Sn 5p": 30, "Ca 3d": 23, "Sn 5s": 2, "the rest": 8}, "states_at_the_fermi_level_per_eV_per_atom_of_its_element": {"Ca 3d": 0.38, "Ru 4d": 1.26, "Sn 5s": 0.029, "Sn 5p": 0.49}}, "structure": {"cell": {"a": 11.32, "b": 4.662, "c": 11.181, "beta": 119.45}, "sites": [["Ca", "4i", 0, 0, 0.1668], ["Ca", "4i", 0.1857, 0, 0.605], ["Ru", "4i", 0.277, 0, 0.1237], ["Sn", "4i", 0.3414, 0, 0.9277], ["Sn", "4i", 0.4965, 0, 0.6312]], "relaxed_in": "r²SCAN", "starting_structure": "a calculated one from the Open Quantum Materials Database"}, "ground_state": {"method": "r²SCAN", "program": "our DFT code", "energy_above_hull_meV_per_atom": 83, "magnetic_order": "none"}, "notes_on_the_results": {"notes": ["Within 1.5 eV of the Fermi level the density of states, per eV and atom and averaged over about 0.1 eV, is highest (1.26) at −1.30 eV. It stays above half of that from −2.98 to −0.33 eV, which reaches beyond those 1.5 eV. Within 1.5 eV of the Fermi level it is lowest (0.33) at +0.55 eV."]}, "run_times": {"this_property": ["Our DFT code, r²SCAN single point with density of states, 2 runs (10 atoms, 9×9×9 k-mesh, 16×16×16 k-mesh for the density of states): 1.8 to 2.3 min each on 16 vCPUs (AMD EPYC).", "Of these, the runs added for the analysis of the shells (methods run: r²SCAN) used 37 vCPU-minutes.", "Of these, the runs added for the analysis of the Fermi level (methods run: r²SCAN) used 29 vCPU-minutes.", "A calculation may also rest on runs that weren't added for it."]}}